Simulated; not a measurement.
{"formula": "PbBiPuO6", "space_group": "P-31c", "property": "magnetic ground state among collinear orders", "method": {"name": "r²SCAN", "program": "dft", "known_error": "On compounds of Ce, Yb and the actinides in our tests, it told rightly whether a magnet has a net moment or is an antiferromagnet in 29 of 41, and gave moments to 30 of 43 that have no magnetic order."}, "notes": ["The moments are spins alone, and a site's is that within a sphere whose radius is about 0.4 of its atom's shortest bond.", "The values with spin–orbit coupling rest on a further run, with no atom moved and the spins started along c. All the others leave it out. A small change in an actinide's spin doesn't show that the coupling matters little.", "A partly filled 5f shell has several states in r²SCAN, and a calculation can end in one that is up to 0.1 eV per atom above the lowest, with another gap and another ranking of the magnetic orders.", "The moments on plutonium are the spins alone, without the orbital moment, which opposes the spin and is usually as large or larger. The real moments on plutonium, and their order, may be quite different, or they may vanish.", "r²SCAN puts the filled 5f levels of plutonium too high and the empty ones too low, so the real gap may be much wider than r²SCAN's, as it was by 1.5 to 2 eV in our tests of three dioxides.", "With spin–orbit coupling a gap in r²SCAN is usually too narrow, so it needn't be nearer the real one than the gap without."], "caution": "Some of these results are doubtful; see the notes after them.", "values": {"magnetic_order": "antiferromagnetic", "kind_of_order_is_decided_in_this_method": true, "net_moment_μB_per_formula_unit": 0.0, "site_moments_μB": {"Pu": [1.21, -1.21], "O": [0.06, -0.06]}, "with_spin_orbit": {"sizes_of_spin_moments_μB": {"Pu": 1.1}}, "without_it_on_the_same_k_points": {"sizes_of_spin_moments_μB": {"Pu": 1.21}}, "list_of_orders": [{"order": "the ground state's order (spins opposed in 2/3 of the Pu–Pu pairs at 5.89 Å and 1/3 at 5.98 Å)", "energy_meV_per_magnetic_atom": -1.7}, {"order": "spins opposed in 2/3 of the Pu–Pu pairs at 5.89 Å and half at 5.98 Å", "energy_meV_per_magnetic_atom": -1.2}, {"order": "spins opposed in none of the Pu–Pu pairs at 5.89 Å and all at 5.98 Å", "energy_meV_per_magnetic_atom": -0.9}, {"order": "spins opposed in 2/3 of the Pu–Pu pairs at 5.89 Å and 2/3 at 5.98 Å", "energy_meV_per_magnetic_atom": -0.8}, {"order": "parallel spins", "energy_meV_per_magnetic_atom": 0}]}, "structure": {"cell": {"a": 5.888, "c": 9.85}, "sites": [["Pb", "2b", 0, 0, 0], ["Bi", "2c", "1/3", "2/3", 0.25], ["Pu", "2d", "2/3", "1/3", 0.25], ["O", "12i", 0.042, 0.3853, 0.6386]], "relaxed_in": "r²SCAN", "starting_structure": "a calculated one from the Alexandria database"}, "ground_state": {"method": "r²SCAN", "program": "dft", "energy_above_hull_meV_per_atom": 92}, "notes_on_the_results": {"notes": ["By their coarse meshes of k-points, the list's energies can be several meV off.", "Spins are opposed in 2/3 of the Pu–Pu pairs at 5.89 Å and in 1/3 at 5.98 Å. The spins form (100) layers 1.7 to 3.4 Å apart, two up and two down.", "This is the lowest state found from seven collinear starts. The list's distances and energies, per Pu, are from rougher runs with fewer k-points, on the structure relaxed from parallel spins. With the full k-points, and relaxed only where that promised a gain, this state lies 1.7 meV per Pu below parallel spins. Relaxing this order promised next to no gain, so its structure is the one to which the parallel start relaxed. The list leaves out further states, from −0.5 up.", "The ground state's band edges weren't searched for again with spin–orbit coupling, so its gap with that may be too wide."]}}